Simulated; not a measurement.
{"formula": "Ni2ScSbO6", "space_group": "R3", "property": "surface energy and band edges", "of": {"face": "(1 0 -1 4)", "terminations": ["O, with 2 O at 0.76 Å beneath it as cut", "O, with 2 O at 0.82 Å beneath it as cut"]}, "method": {"name": "r²SCAN+U (U = 2.4 eV on Ni) on a slab", "program": "dft"}, "notes": ["The cut parts a slightly buckled plane of atoms, and a face that ends in the whole plane can have very different values.", "The cut breaks 10.2 Ni–O (2.05 to 2.15 Å), 7.6 Sc–O (2.05 to 2.19 Å) and 2.5 Sb–O (2.03 Å) bonds per nm², for the two new faces together.", "The slab's two sides differ, so its energy and stress are their means, and any pair of numbers is in the order of the terminations.", "With a U, the d or f electrons at a face may have several states, and no other was sought.", "The slab is bare and stoichiometric. A learned potential (PET-OMat) chose its cut.", "The values leave out spin–orbit coupling.", "The remaining notes are on the crystal's structure and ground state.", "In our tests on oxides of divalent Mn or Ni, the gap in r²SCAN with a U was mostly too narrow, by up to 1.8 eV.", "r²SCAN+U can choose the wrong magnetic order, or give one to a crystal that really has none."], "caution": "Some of these results are doubtful; see the notes after them.", "structure": {"cell": {"a": 5.174, "c": 14.066}, "sites": [["Ni", "3a", 0, 0, 0], ["Ni", "3a", 0, 0, 0.4951], ["Sc", "3a", 0, 0, 0.2033], ["Sb", "3a", 0, 0, 0.6967], ["O", "9b", 0.0298, 0.3472, 0.7642], ["O", "9b", 0.0375, 0.6667, 0.269]], "relaxed_in": "r²SCAN+U (U = 2.4 eV on Ni)", "starting_structure": "a calculated one from the Materials Project", "slab": {"atoms": 60, "thickness_A": 16.6, "surface_cell": {"a": 5.17, "b": 7.59, "gamma": 90.0}}}, "values": {"mean_surface_energy_J_per_m2": null, "ionisation_energy_eV": null, "electron_affinity_eV": null}, "ground_state": {"method": "r²SCAN+U", "program": "dft", "energy_above_hull_meV_per_atom": 0, "magnetic_order": "ferrimagnetic"}, "notes_on_the_results": {"notes": ["As cut, the slab has an electric field inside, from a polar cut or from charge that passes between its sides, and it wasn't relaxed. Another termination of this face needn't have one. Such a field tilts a slab's levels, and makes its energy depend on its thickness. So its figures are unreliable, and none is given as a value.", "The remaining notes are on the crystal's structure and ground state.", "Its opposed Ni moments are equal, as in an antiferromagnet, and it counts as ferrimagnetic only because no symmetry relates their sites."], "on_the_method": {"known_error": "None applies, since it gives no value."}}, "run_times": {"this_property": ["The learned potential PET-OMat, first guess at the structure, which DFT may not use (10 atoms): 11 s on 4 vCPUs (AMD EPYC).", "The learned potential PET-OMat, screening and relaxations of candidate slabs, 6 runs (at most 96 atoms): from 53 s (1 face) to 3.8 min (14 faces) on 16 vCPUs, summing to 11 min.", "r²SCAN+U single point, 21 runs (spin-polarised): from 16 s (20 atoms, 63 k-points) to 37 min (100 atoms, 64 k-points, cell with vacuum) on 16 vCPUs (AMD EPYC), summing to 1.8 h.", "r²SCAN+U single point, 2 runs (spin-polarised, cell with vacuum): 8.8 min (80 atoms, 70 k-points) and 17 min (100 atoms, 77 k-points) on 32 vCPUs (AMD EPYC).", "r²SCAN+U single point, 4 runs (10 atoms, spin-polarised): from 18 s (96 k-points) to 26 s (112 k-points) on 4 vCPUs (AMD EPYC), summing to 91 s.", "r²SCAN+U single point, 3 runs (spin-polarised): from 53 s (10 atoms, 2,030 k-points) to 15 min (50 atoms, 70 k-points, cell with vacuum) on 16 vCPUs, summing to 17 min.", "r²SCAN+U single point, 2 runs (spin-polarised): 24 s (10 atoms, 120 k-points) and 4.5 min (40 atoms, 12 k-points, cell with vacuum) on 4 vCPUs (Intel Xeon).", "r²SCAN+U relaxation in a fixed cell (40 atoms, 9 k-points, spin-polarised, cell with vacuum, 6 steps): 6 s on one H100 GPU.", "r²SCAN+U relaxation in a fixed cell, 2 runs (50 atoms, spin-polarised, cell with vacuum): 65 s (6 k-points, 6 steps) and 3.2 min (35 k-points, 5 steps) on 16 vCPUs (AMD EPYC).", "r²SCAN+U relaxation in a fixed cell, 2 runs (spin-polarised, cell with vacuum, 6 steps): 69 s (60 atoms, 9 k-points) and 10 min (80 atoms, 35 k-points) on 16 vCPUs (AMD EPYC).", "r²SCAN+U single point with band energies (60 atoms, 12 k-points, bands at 29 k-points, spin-polarised, cell with vacuum): 2.9 min on 16 vCPUs (AMD EPYC).", "r²SCAN+U single point with band energies (10 atoms, 4×4×4 k-mesh, bands at 1 k-point, spin-polarised): 9 s on 4 vCPUs (AMD EPYC).", "HSE06 single point with band energies (10 atoms, 4×4×4 k-mesh, bands at 1 k-point, spin-polarised): 25 s on 16 vCPUs (AMD EPYC).", "HSE06 single point, 2 runs (spin-polarised, cell with vacuum): 2.8 min (40 atoms, 6 k-points) and 9.3 min (50 atoms, 12 k-points) on 16 vCPUs (AMD EPYC).", "Together these used 59 vCPU-hours and 6 s of an H100.", "These runs were for 7 cuts of its faces together."]}}